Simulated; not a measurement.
{"formula": "AlSb", "space_group": "F-43m", "property": "the electronic and static permittivities, Born charges and optical vibrations at Γ", "method": {"name": "the dielectric response, starting from the crystal as relaxed in B3LYP", "program": "our DFT code", "run_in": "B3LYP", "by_quantity": ["birefringence: B3LYP, of the electrons alone, at long wavelengths; in size", "refractive index: B3LYP, of the electrons alone, at long wavelengths"], "in_general": "Perturbation theory gives the electronic permittivity and, except in most magnets, the Born charges. Where it can't take the ground state's functional, another stands in. Harmonic vibrations give the ions' part. Against measurements, r²SCAN's electronic permittivity was typically 5% off (HSE06's 2%), at worst 31% high or 66% low, and the top frequency 3%. Across 120 crystals, r²SCAN's static permittivity was typically 4% off below 20, and 21% above. Our DFT code gives the electrons' response and force constants. A repeat uses VASP. Our own scripts take slopes where runs give only forces or Berry phases, impose symmetry and sum rules, find the modes, and apply Gonze and Lee's formulas."}, "caution": "Some of these results are doubtful; see the notes after them.", "structure": {"cell": {"a": 6.243}, "sites": [["Al", "4a", 0, 0, 0], ["Sb", "4c", 0.25, 0.25, 0.25]], "relaxed_in": "B3LYP", "starting_structure": "a measured one from the Crystallography Open Database"}, "values": {"electronic_permittivity": 10.01, "static_permittivity": 11.5, "refractive_index": 3.163, "birefringence": 0, "lowest_optical_vibration_at_Γ_in_cm⁻¹": 307, "highest_vibration_at_Γ_without_the_longitudinal_shift_in_cm⁻¹": 307, "highest_vibration_at_Γ_with_the_longitudinal_shift_in_cm⁻¹": 329}, "notes_on_the_results": {"notes": ["Our DFT code calculated the response to a field and the vibrations at Γ by perturbation theory in B3LYP, for the relaxed crystal. The field's k-mesh was a little too coarse. So the response is corrected by two thirds of the change that r²SCAN shows from that mesh to a converged one, since HSE06's electronic permittivity changed by about that share in our tests. Uncorrected, its mean is 9.72.", "Electronic permittivity ε∞, with the ions held: 10.01. Well below the gap and above the vibrations, the mean gives a refractive index of 3.163.", "Born charges in e, as means over directions: Al +1.95, Sb −1.95.", "Static permittivity, with the ions free and the cell held: 11.5. The ions' part comes from the vibration at 307 cm⁻¹, whose kinetic energy is 82% Al and 18% Sb.", "Optical vibrations at Γ, without the longitudinal shift, in cm⁻¹: 307* (×3). Those marked * are infrared-active. With the field that a long polar wave brings, the highest frequency in any direction is 329 cm⁻¹."], "on_the_method": {"caveats": ["Our DFT code calculated the response to a field and the vibrations at Γ by perturbation theory in B3LYP, for the relaxed crystal. The field's k-mesh was a little too coarse. So the response is corrected by two thirds of the change that r²SCAN shows from that mesh to a converged one, since HSE06's electronic permittivity changed by about that share in our tests."]}}, "run_times": {"this_calculation": ["Our DFT code, B3LYP DFPT Γ-point phonons with their ground state (2 atoms, 6×6×6 k-mesh): 24 s on 16 vCPUs (Intel Xeon).", "Our DFT code, B3LYP single point (2 atoms, 4×4×4 k-mesh): 3 s on 16 vCPUs (Intel Xeon).", "Our DFT code, B3LYP DFPT permittivity and Born charges with their ground state, 2 runs (2 atoms): 6 s (4×4×4 k-mesh) and 31 s (7×7×7 k-mesh) on 16 vCPUs (Intel Xeon).", "Our DFT code, r²SCAN DFPT permittivity and Born charges with their ground state, 2 runs (2 atoms): 8 s (7×7×7 k-mesh) and 19 s (6×6×6 k-mesh, 8×8×8 non-uniform k-mesh for the field's response in a reduced basis) on 4 vCPUs (Intel Xeon).", "Together these used 19 vCPU-minutes."]}}